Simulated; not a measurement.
{"formula": "Ti2FeAs", "space_group": "P2_1/m", "property": "relaxed structure and formation energy", "method": {"name": "r²SCAN", "program": "dft", "known_error": "On magnetic metals in our tests, it missed measured formation enthalpies by 0.08 eV per atom and volumes by 2% on average. Its competing phases and elements may have used any of our builds. Put on one zero, their energies agreed within 0.13 meV per atom in nine of ten, but about one magnetic run in fifty ended in another state."}, "notes": ["The hull is built from a list of measured and predicted phases of these elements, in the same method. Most of those were relaxed by a learned potential and then loosely by DFT, which in a few left the potential's cell as it was.", "In our tests the cohesive energies of 22 transition metals missed by 0.4 eV per atom on average, and a compound carries its elements' errors in proportion.", "The states at the Fermi level are averaged over about 0.1 eV.", "A label such as Ti1 counts that element's sites, in the structure's order.", "Our list of phases has no other structure of this formula, so none was compared.", "r²SCAN puts the magnetic metals Cr, Fe and Co too low in energy beside many of their compounds, so one that has been made can seem unstable, most of all where that element is among its competing phases. In our tests, the formation energies of CoSb, Co₂P, Zr₂Co, HfCo₂, FeGe, FeSi and Cr₃Si lay about 0.1 to 0.2 eV per atom above measured ones, but those of Pt's alloys with Cr or Fe (CrPt₃, FePt, FePt₃ and Fe₃Pt) lay about as far below.", "r²SCAN can give a metal moments that are too large, or that the real one lacks, and can choose the wrong order."], "structure": {"cell": {"a": 5.072, "b": 3.607, "c": 7.088, "beta": 110.5}, "sites": [["Ti", "2e", 0.1944, 0.25, 0.4162], ["Ti", "2e", 0.7414, 0.25, 0.9371], ["Fe", "2e", 0.1096, 0.25, 0.7852], ["As", "2e", 0.6213, 0.25, 0.2875]], "relaxed_in": "r²SCAN", "before_relaxation": {"source": "a guess, made by putting other elements into a structure that a learned potential had relaxed, and scaling its cell", "space_group": "P2_1/m", "cell": {"a": 5.079, "b": 3.519, "c": 7.237, "beta": 109.91}, "sites": [["Ti", "2e", 0.207, 0.25, 0.4174], ["Ti", "2e", 0.7345, 0.25, 0.9348], ["Fe", "2e", 0.1347, 0.25, 0.7936], ["As", "2e", 0.6341, 0.25, 0.29]]}}, "values": {"formation_energy_eV_per_atom": -0.539, "energy_above_hull_meV_per_atom": 185, "cohesive_energy_eV_per_atom": 4.76, "band_gap_eV": 0.0, "states_at_fermi_level_per_eV_per_atom": 0.61, "unenhanced_sommerfeld_coefficient_mJ_per_K2_per_mol_of_atoms": 1.43, "density_g_per_cm3": 6.19, "volume_Å3_per_atom": 15.18, "magnetic_order": "antiferromagnetic", "kind_of_order_is_decided_in_this_method": true, "net_moment_μB_per_formula_unit": 0.0, "dimensions_of_bonding": 3, "is_polar": false, "nearest_neighbours_Å": {"Fe–As": 2.42, "Ti–Fe": 2.46}, "neighbours": {"Ti1": "3 Fe (2 at 2.47 and 1 at 2.80 Å), 4 As (1 at 2.63, 2 at 2.68 and 1 at 2.72 Å) and 7 Ti (4 at 3.19, 1 at 3.37 and 2 at 3.42 Å)", "Ti2": "4 Fe (1 at 2.46, 2 at 2.58 and 1 at 3.00 Å), 3 As (2 at 2.67 and 1 at 2.76 Å) and 7 Ti at 3.05 to 3.40 Å", "Fe": "2 As at 2.42 Å and 7 Ti at 2.46 to 3.00 Å", "As": "2 Fe at 2.42 Å and 7 Ti at 2.63 to 2.76 Å"}, "shortest_distances_of_other_pairs_Å": {"Fe–Fe": 3.61}, "lowest_mixture_of_other_formulas": [{"formula": "Ti12As7", "space_group": "P-6", "share_of_atoms": 0.679, "formation_energy_eV_per_atom": -0.997, "structure_is_from": "our own calculations"}, {"formula": "TiFe2", "space_group": "Fd-3m", "share_of_atoms": 0.214, "formation_energy_eV_per_atom": -0.218, "structure_is_by_analogy": true}, {"formula": "Fe", "share_of_atoms": 0.107}], "energy_above_that_mixture_meV_per_atom": 185}, "notes_on_the_results": {"notes": ["DFT reaches this structure both by itself and after a learned potential has taken the relaxation's first steps. No distortion of lower symmetry was looked for, except any that an order of spins or orbitals brings, so the crystal may be unstable against one.", "Through its 4 As, Ti1 shares edges with 5 Ti, and corners with 14 Ti (Ti–As–Ti 74 to 154°). Through its 3 As, Ti2 shares edges with 3 Ti, and corners with 12 Ti (Ti–As–Ti 74 to 154°). That count leaves out Fe.", "The formation energy is relative to ω-Ti (lower in r²SCAN than its usual form), ferromagnetic bcc Fe and black As (not its usual form).", "The TiFe₂ in the mixture lies 7 meV per atom below a measured form, which is in space group P6_3/mmc (COD 1539904)."]}, "run_times": {"relaxation_and_ground_state": ["The learned potential PET-OMat, first guess at the structure, which DFT may not use (8 atoms): 9 s on 4 vCPUs (AMD EPYC).", "r²SCAN single point, 2 runs (8 atoms, 80 k-points, spin-polarised): 30 to 41 s each on 4 vCPUs (AMD EPYC).", "r²SCAN single point, 4 runs (8 atoms, spin-polarised, light settings): from 26 s to 32 s (both of those: 336 k-points) on 16 vCPUs (AMD EPYC), summing to 2.0 min.", "r²SCAN relaxation, 5 runs: from 8 s (8 atoms, 120 k-points, spin-polarised, 5 steps) to 57 s (16 atoms, 162 k-points, spin-polarised, 7 steps) on 16 vCPUs (AMD EPYC), summing to 2.1 min.", "r²SCAN single point (8 atoms, 336 k-points, light settings): 12 s on 4 vCPUs (AMD EPYC).", "r²SCAN single point, 21 runs (spin-polarised): from 9 s (8 atoms, 384 k-points, light settings) to 32 s (16 atoms, 378 k-points) on 16 vCPUs (AMD EPYC), summing to 5.4 min.", "r²SCAN single point with band energies (16 atoms, 378 k-points, bands at 258 k-points, spin-polarised): 60 s on 16 vCPUs (AMD EPYC).", "Together these used 2.9 vCPU-hours."]}}